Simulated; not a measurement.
{"film": "Rh", "face": "Rh(211)", "precursor": "Rh(C2H4)2(acac)", "co_reactants": ["B2H6"], "abbreviations": {"Hacac": "acetylacetone (enol), C5H8O2", "acac": "acetylacetonate, C5H7O2"}, "about": "A calculated cycle of thermal atomic layer deposition (ALD), in growth on one face of the film itself, so it says nothing of nucleation on another material. Its values are calculated, and use a measurement only where they say so. The precursor and the process may never have been tried, and volatility wasn't calculated. * marks an adsorbed species, (g) a gas and (s) a solid. Formulas show which atoms are joined, and no multiple bonds.", "caveat": "In rev-vdW-DF2's tests of this slab with Cl, CO and an adatom, a finer k-mesh than the energies' moved an energy of adsorption by up to 0.02 eV (1.3%), a wider cell (where the site was the same) by 0.006 eV (0.4%), and more held layers by 0.03 eV (1.7%), where the percentages are of those energies' mean size. The clean slab has no moment in rev-vdW-DF2, but r²SCAN+rVV10 has a magnetic state that is 2 meV an atom lower, which isn't used.", "series": ["Thermal ALD on Rh(211) with B2H6, in which the metal's precursor changes", "Thermal ALD on Rh(211) from Rh(C2H4)2(acac), in which the co-reactant changes", "Thermal ALD from Rh(C2H4)2(acac) and B2H6, in which the film or its face changes"], "conditions": "Rh(C2H4)2(acac) at 10 Pa for 2 s, then B2H6 at 100 Pa for 10 s, each followed by 5 s in vacuum. Single BH3 units are in equilibrium with larger molecules, which are taken to land as such units with no barrier.", "method": {"slab": "The slab was cut from the crystal at rev-vdW-DF2's lattice (a = 3.811 Å), and is 8.4 Å thick, with its lowest 50% of atoms held. It has (111) terraces three atoms wide, between (100) steps.", "dft": "Plane-wave PAW DFT in our DFT code. Each adsorbed fragment and each step was calculated alone on a slab about 11 to 14 Å wide. Learned potentials proposed poses and paths, and rev-vdW-DF2 gave the structures and the adsorbates' harmonic vibrations. r²SCAN+rVV10, optB88-vdW and RPBE are single points on those. optB88-vdW is close kin to rev-vdW-DF2, so their agreement shows little. RPBE has no dispersion, and can leave a molecule unbound on those structures, which acts as a false barrier to its landing, so its kinetics means little for bulky precursors.", "network": "The steps were listed by rule: the loss of each ligand, the scissions of small fragments, chosen transfers of H and of ligands, and the ways to volatile products. A step outside that list may be faster. A metal complex or silane that any of our cycles doses is taken only in the pose in which it lands, even where a step makes it on the face. Some have a form that is lower by 0.2 to about 2 eV, so such a step can be far too slow. A larger ligand breaks down only by the one or two routes that a rough search with the learned potential PET-MAD found easiest, and takes H in one order. That choice matters: for one Ru precursor, adding other cycles' carbon fragments cut the growth 7 to 600 times, and the precursor's own deposition thousands of times.", "rates": "Harmonic transition-state theory, on the adsorbates' own modes less a saddle's lowest, with those under 50 cm⁻¹ raised to that, and ideal gases with their full entropy. There's no tunnelling, and equivalent paths count once. Diffusion and a molecule's landing in its adsorbed state are assumed to have no barrier. An atom joins or leaves a solid, with no barrier, as a bare adatom. On a flat face a lone one usually lies well above the solid, so the last ligand may leave more easily at a real step or island. A metal atom can also do so with one of the face's O, as at a kink, and in a further run with one halogen. Either can give etching, which may or may not be real. Where DFT's layers of a compound film's own elements, or of Al or Zn, gather into islands, atoms also pass straight between those and the solids, which can speed etching as well as growth, though a step's values are a lone adatom's. Other atoms first have to leave theirs.", "simulation": "Our own mean-field rate equations, with 15 sites a nm² and nothing fitted to measurements, ran from the clean face for up to 100 cycles. Residues can go on building up for thousands, so even a growth that isn't marked as still changing may later fall, or stop. By-products never return, one with a metal, Si or B but no C or H leaves no faster than its vapour pressure in that functional allows (where it isn't also a reactant, and the calculated solids and 100 Pa of O2 can make it up; RPBE's is often many powers of ten above the others', and can give false etching), and the face keeps its structure. In a cycle, residues stay on top and block the face, and a solid that their chemical potentials favour is only noted. The precursor was also run by itself, on the steps that all its cycles on this face share, and once more with its metal's carbides, nitrides, oxides and phosphides free to grow and one atomic layer of the film within reach. Any carbon of its own can also become graphite, with no barrier, in a third such run, and in no other. In those three its own O, and its N except on a nitride, are crowded as its other fragments are. No other solid has a surface of its own, so the model can miss the growth of an oxide that ends a real window. The cycles ended sooner only where they repeated exactly, or were very slow to integrate. Any others are marked as still changing if their deposit varied by over 5% plus 0.005 atoms a nm² in the last 30, unless they swing. A swing's mean can depend on the time steps. Si or B that nothing takes up stays adsorbed, so its dose limits itself by assumption. Bare foreign adatoms that are under 1e-20 a site name no solid, unless the face also holds islands of them, or bare carbon chains.", "crowding": "A fragment's binding weakens as in DFT's layers of it, or of one with the same two or more atoms other than H, and steeply beyond the densest, which a small cell can make too sharp for a large ligand. Any other, and NH3, is raised by the layer's spreading pressure times its van der Waals footprint, and if it's volatile by at most its binding. Any attraction in DFT's layers is left out, unless single atoms gather into islands. A gas with a calculated vapour pressure counts as volatile above 1e-4 Pa, a sharp switch that can itself start or stop the growth. Only this cycle's own layers lend their curves, so another cycle on this face may crowd the same fragment differently. A molecule that may lie on top of the layer takes almost no room, so one that evaporates slowly can pile up past a layer. A metal complex's saddle is raised as its reactants are, and any other by the mean of its two sides. There are no hydrogen bonds between unlike species, so NH3 and H2O are hindered too much. In 5678 of our rev-vdW-DF2 calculations of a fragment or a saddle in a layer of another, made after this rule was chosen, the mean rise was 0.52 eV, and 0.80 eV by this rule, whose mean error was 0.50 eV (77% of the rises' mean size). 40% of those layers were of O, CO, Cl or F, and 75% on pure metals. A full layer can jam, since a step's products need their whole size in it, which can give a false lack of growth. Growth can be very sensitive to those sizes: making one residue 7% smaller cut one cycle's a hundredfold, and giving fragments that differ only in H their own sizes, in place of one, moved some onsets by over 200 K, in several functionals alike. The model also assumes that H crowds only H, that bare metal atoms crowd only each other, that a co-reactant's own O, N, halogen, Si, B, Al or Zn species crowd only each other (but for O beside a halide or oxide precursor), and that all the rest crowd each other. In DFT's layers those groups do crowd each other. The assumption stands in for a real layer's defects and for reactions on top of it, so the groups' amounts can add up to more than a real face holds. One further run has a single group. Where a layer was calculated in two cells, and its lone fragment binds more strongly in the wider one than in the narrower, that gain is left out, as is any smaller repulsion. B with one or two H or halogens and no layer of its own is assumed to be crowded as B is, since by its footprint a full layer of B could never leave."}, "checks_against_measurements": ["This model missed our pass mark against published processes (70% of each outcome right, and temperatures within 50 K, better than guessing their median and 75% in order). So did an earlier version, whose cases guided its changes. It ran at its own doses, on flat faces, and is fitted to no case, but wasn't built blind to any. Growth counted, self-limited or not, at any temperature that the paper tried, unless one foreign solid stayed favoured. The figures are rev-vdW-DF2's. Its new cases are too few for a pass. Of 6 processes that grew the metal, it grew it in 3, but all of those are just old cases with one more dose. In 6 that grew an oxide or a nitride, it grew no metal, but nothing else either. For 7 precursors, its temperatures of decomposition were a mean 219 K from the published ones (42% of the absolute temperature; +162 K with its sign), or 120 K (23%; +40 K) if their carbon can become graphite, against 85 K for guessing their median. Many of the published ones are only upper bounds, and one is disputed. On the old cases, which are no test of the changes, it grew the metal in 19 of the 24 that did (RPBE in 4, and rev-vdW-DF2 in 2 if every adsorbate crowds every other), and wrongly in 3 of the 11 that didn't. It was off by 78 K (16%; +58 K) in 18 lowest reported temperatures of growth, against 47 K for guessing, and by 267 K (50%; +255 K) in 8 of decomposition, or 126 K (24%; +37 K) with graphite, against 86 K. Temperatures outside 50 to 650 °C count as those ends, and without graphite 9 of the 15 precursors didn't decompose below 650 °C. Most of the processes that grew the metal burn the ligands of Ru, Rh or Ir, and none confirms the model's growth from a chloride, or of a silicide or an aluminide.", "Against the tabulated enthalpies of 26 whole reactions of 12 precursors (halides, carbonyls and RuO₄), for each molecule of precursor, the mean absolute error was 1.57 eV (47% of the mean size) in rev-vdW-DF2, 1.59 (47%) in r²SCAN+rVV10, 1.94 (57%) in optB88-vdW and 1.76 (52%) in RPBE. Every one was too far uphill in every method, so the methods' spread doesn't show this error. VASP repeated three of them in all but RPBE, and was a further 0.05 to 0.36 eV uphill (2% to 13% of the error). In rev-vdW-DF2, 93 differences between them of over 0.3 eV (5.1 on average) were 15% off, and 95% had the right sign. So rev-vdW-DF2 missed our pass mark (0.5 eV and 15%). For 3 that burn two precursors' ligands, the mean absolute error was 5.53 eV (8.9% of the mean size) in rev-vdW-DF2, 4.46 (7.1%) in r²SCAN+rVV10, 5.67 (9.1%) in optB88-vdW and 4.88 (7.8%) in RPBE. So rev-vdW-DF2 missed our pass mark (the same).", "Against 15 barriers of small molecules on Ru, Rh, Ir and NiAl, derived from measurements (three are those of functionals that match molecular beams, one of them RPBE), the mean absolute error was 0.41 eV (46% of the mean size) in rev-vdW-DF2, 0.50 (55%) in r²SCAN+rVV10, 0.35 (39%) in optB88-vdW and 0.16 (18%) in RPBE. On average rev-vdW-DF2 put the 7 from the gas 0.56 eV (77%) too low, the 5 splittings on the surface 0.29 eV (31%) too low and the 3 recombinations 0.28 eV (22%) too high. In rev-vdW-DF2, 29 differences between them of over 0.2 eV (0.87 on average) were 58% off, and 86% had the right sign. So rev-vdW-DF2 missed our pass mark (0.2 eV and 25%, with differences under 50% off and 85% right in sign). RPBE met it. Trends between faces are barely tested. No measured case had a halogen, a precursor or a large ligand, or was on Mo or a silicide.", "Against 9 binding energies of H, O and small molecules on Ru, Rh and Ir, derived from measurements, the mean absolute error was 0.33 eV (29% of the mean size) in rev-vdW-DF2, 0.49 (43%) in r²SCAN+rVV10, 0.33 (29%) in optB88-vdW and 0.29 (25%) in RPBE. In rev-vdW-DF2, all of them were too strong. RPBE's error is mostly that of NH₃ and two alkanes, which it binds too weakly or not at all. In rev-vdW-DF2, 7 differences between them of over 0.2 eV (0.61 on average) were 25% off, and 100% had the right sign. So rev-vdW-DF2 missed our pass mark (0.2 eV and 25%, with differences under 50% off and 85% right in sign). Trends between faces are barely tested. No measured case had a halogen, a precursor or a large ligand, or was on Mo or a compound."], "this_network": {"fragments": 64, "steps": {"with a saddle": 89, "with no saddle on their lowest proposed path": 2, "with an estimated top": 1}, "layers": 14}, "how_steps_are_given": "Each functional's list is the reaction energy and the barrier (electronic, in eV), and log10 of the rate constant per second at 200, 300 and 400 °C. All are for the bare face, and count from reactants that lie apart, so crowding changes them. A rate is the constant times each reactant's coverage, and a landing's is for one site at its dose's pressure. The bonds and the prefactor are rev-vdW-DF2's, and the prefactor goes with the electronic barrier at 300 °C. The lists of fastest steps rank only scissions, chosen transfers and desorption, and not additions or most other reverse steps, which may be faster.", "cycle": {"simulation": "rev-vdW-DF2's at 400 °C", "outcome": "no growth of Rh, with solid B favoured", "route": "A closed route for one unit of film, which doesn't run at any useful rate. It's pieced together from the commonest steps in any of that simulation's cycles, with a preference for taking up a co-reactant and for ordinary by-products. On balance this route takes up no B2H6.", "net": {"reaction": "Rh(C2H4)2(acac)(g) → Rh(s) + 7/2 C2H4(g) + 2 CO(g) + 1/2 H2(g)", "electronic energy, and free energy at 200, 300 and 400 °C with each gas at 1 bar, in eV": {"rev-vdW-DF2": [3.66, -0.5, -1.27, -2.03], "r²SCAN+rVV10": [4.15, 0.0, -0.77, -1.53], "optB88-vdW": [3.53, -0.63, -1.4, -2.16], "RPBE": [2.65, -1.5, -2.27, -3.03]}, "agreement": "The functionals agree on the sign at 300 °C, where they differ by up to 1.50 eV, or 105% of its mean size.", "by_other_methods": {"about": "Enthalpy at 298 K, partly from measurement. The gases and the solid's free atoms are in each method, in Gaussians, with rev-vdW-DF2's vibrations. The atoms condense by their elements' measured enthalpies of sublimation (CRC Handbook, 2000), and a compound forms from its elements in rev-vdW-DF2. It has no spin–orbit coupling, whose lowering of a heavy atom would put deposition further downhill. No rate or simulation uses it. Against the tabulated enthalpies of 12 reductions of gaseous halides and oxides by H₂, the mean absolute error was 0.46 eV (20% of the mean size) in ωB97M-V, 0.55 (23%) in ωB97M(2) and 0.35 (15%) in CCSD(T). So ωB97M-V missed our pass mark (0.5 eV and 15%). On the 26 reactions by which the slabs' methods were checked, the mean absolute error was 0.72 eV (21% of the mean size) in ωB97M-V, 0.85 (25%) in ωB97M(2) and 0.32 (9.4%) in CCSD(T). On the 3 that burn ligands, the mean absolute error was 1.68 eV (2.7% of the mean size) in ωB97M-V, 1.68 (2.7%) in ωB97M(2) and 0.32 (2.1%) in CCSD(T) (on the 1 that gave a value). No scored case had Rh or Ir.", "enthalpy_at_25_°C_eV": {"CCSD(T)": 2.15, "ωB97M-V": 2.0, "ωB97M(2)": 2.49}}}, "doses": [{"dose": "Rh(C2H4)2(acac)", "sum": "Rh(C2H4)2(acac)(g) → Rh(s) + 7/2 C2H4(g) + 2 CO(g) + 1/2 H2(g)", "steps": [{"step": "Rh(C2H4)2(acac)(g) → Rh(C2H4)2(acac)*", "rev-vdW-DF2": [-2.76, 0.0, 3.7, 3.7, 3.6], "r²SCAN+rVV10": [-3.37, 0.0, 3.7, 3.7, 3.6], "optB88-vdW": [-2.76, 0.0, 3.7, 3.7, 3.6], "RPBE": [-0.04, 0.0, -2.3, -2.4, -2.4]}, {"step": "Rh(C2H4)2(acac)* → Rh(C2H4)(acac)* + C2H4*", "note": "Its top is the highest of several saddles.", "rev-vdW-DF2": [-1.49, 10.5, 11.1, 11.5], "r²SCAN+rVV10": [-1.57, 0.37, 10.2, 10.8, 11.3], "optB88-vdW": [-1.4, 0.3, 10.8, 11.4, 11.7], "RPBE": [-1.4, 0.38, 10.0, 10.7, 11.1], "bonds_at_the_saddle": "Rh–C 3.06 Å", "log10_prefactor": 14.0}, {"step": "Rh(C2H4)(acac)* → Rh(C2H4)* + acac*", "rev-vdW-DF2": [-0.33, 0.31, 10.0, 10.5, 10.9], "r²SCAN+rVV10": [-0.29, 0.33, 9.8, 10.4, 10.8], "optB88-vdW": [0.32, 9.9, 10.5, 10.9], "RPBE": [-0.77, 0.16, 11.5, 11.8, 12.1], "bonds_at_the_saddle": "Rh–O 2.97 Å", "log10_prefactor": 13.3}, {"step": "acac* → CH3C(O)CHC(CH2)O* + H*", "rev-vdW-DF2": [-0.22, 0.56, 7.7, 8.5, 9.0], "r²SCAN+rVV10": [-0.31, 0.52, 8.1, 8.8, 9.3], "optB88-vdW": [-0.15, 0.68, 6.4, 7.4, 8.2], "RPBE": [0.04, 0.82, 4.9, 6.2, 7.1], "bonds_at_the_saddle": "C–H 1.45 Å", "log10_prefactor": 13.4}, {"step": "CH3C(O)CHC(CH2)O* → CH2C(O)CHC(CH2)O* + H*", "rev-vdW-DF2": [-0.23, 0.53, 8.3, 9.0, 9.6], "r²SCAN+rVV10": [-0.37, 0.48, 8.8, 9.4, 9.9], "optB88-vdW": [-0.19, 0.59, 7.7, 8.5, 9.2], "RPBE": [0.18, 0.84, 5.0, 6.4, 7.3], "bonds_at_the_saddle": "C–H 1.42 Å", "log10_prefactor": 13.7}, {"step": "CH2C(O)CHC(CH2)O* → CH2C(O)CHC(CH)O* + H*", "rev-vdW-DF2": [-0.08, 0.58, 8.1, 9.0, 9.6], "r²SCAN+rVV10": [-0.18, 0.55, 8.4, 9.3, 9.8], "optB88-vdW": [0.03, 0.69, 6.9, 8.0, 8.8], "RPBE": [0.11, 0.78, 6.0, 7.3, 8.1], "bonds_at_the_saddle": "C–H 1.61 Å", "log10_prefactor": 14.1}, {"step": "CH2C(O)CHC(CH)O* → CH2C(O)CHC(C)O* + H*", "rev-vdW-DF2": [-0.25, 0.59, 8.3, 9.2, 9.8], "r²SCAN+rVV10": [-0.29, 0.62, 8.0, 9.0, 9.6], "optB88-vdW": [-0.18, 0.69, 7.2, 8.3, 9.1], "RPBE": [-0.32, 0.57, 8.6, 9.4, 10.0], "bonds_at_the_saddle": "C–H 1.46 Å", "log10_prefactor": 14.4}, {"step": "CH2C(O)CHC(C)O* → CHC(O)CHC(C)O* + H*", "rev-vdW-DF2": [0.17, 0.86, 5.3, 6.6, 7.6], "r²SCAN+rVV10": [0.09, 0.85, 5.4, 6.7, 7.7], "optB88-vdW": [0.29, 0.99, 4.0, 5.6, 6.7], "RPBE": [0.39, 1.09, 2.9, 4.7, 6.0], "bonds_at_the_saddle": "C–H 1.61 Å", "log10_prefactor": 14.2}, {"step": "CHC(O)CHC(C)O* → CC(O)CHC(C)O* + H*", "rev-vdW-DF2": [-0.59, 0.54, 9.0, 9.8, 10.4], "r²SCAN+rVV10": [-0.66, 0.52, 9.1, 9.9, 10.4], "optB88-vdW": [-0.49, 0.62, 8.1, 9.0, 9.7], "RPBE": [-0.63, 0.51, 9.3, 10.0, 10.6], "bonds_at_the_saddle": "C–H 1.53 Å", "log10_prefactor": 14.5}, {"step": "CC(O)CHC(C)O* → CHC(C)O* + CCO*", "rev-vdW-DF2": [0.15, 1.38, 0.2, 2.7, 4.5], "r²SCAN+rVV10": [0.2, 1.6, -2.2, 0.8, 2.8], "optB88-vdW": [0.11, 1.29, 1.1, 3.5, 5.1], "RPBE": [-0.28, 1.0, 4.3, 6.1, 7.3], "bonds_at_the_saddle": "C–C 1.95 Å", "log10_prefactor": 14.8}, {"step": "CHC(C)O* → CCO* + CH*", "rev-vdW-DF2": [-0.44, 0.91, 4.3, 5.9, 7.1], "r²SCAN+rVV10": [-0.55, 0.96, 3.8, 5.5, 6.7], "optB88-vdW": [-0.31, 1.03, 3.0, 4.9, 6.2], "RPBE": [-0.28, 1.11, 2.2, 4.2, 5.6], "bonds_at_the_saddle": "C–C 1.88 Å", "log10_prefactor": 13.9}, {"step": "Rh(C2H4)* → Rh* + C2H4*", "rev-vdW-DF2": [-0.04, 0.5, 7.5, 8.4, 9.0], "r²SCAN+rVV10": [-0.1, 0.49, 7.6, 8.5, 9.0], "optB88-vdW": [-0.01, 0.52, 7.3, 8.2, 8.8], "RPBE": [0.11, 0.75, 4.9, 6.2, 7.1], "bonds_at_the_saddle": "Rh–C 3.67 Å", "log10_prefactor": 12.8}, {"step": "CCO* → CO* + C*", "times": "2", "rev-vdW-DF2": [-0.96, 0.45, 8.7, 9.5, 10.1], "r²SCAN+rVV10": [-1.08, 0.47, 8.5, 9.4, 10.0], "optB88-vdW": [-0.93, 0.45, 8.7, 9.5, 10.1], "RPBE": [-1.0, 0.44, 8.8, 9.6, 10.2], "bonds_at_the_saddle": "C–C 1.90 Å", "log10_prefactor": 13.5}, {"step": "CO* → CO(g)", "times": "2", "rev-vdW-DF2": [2.17, 2.17, -6.7, -2.8, -0.1], "r²SCAN+rVV10": [2.37, 2.37, -8.8, -4.5, -1.6], "optB88-vdW": [2.11, 2.11, -6.1, -2.3, 0.3], "RPBE": [1.76, 1.76, -2.3, 0.9, 3.0], "log10_prefactor": 16.3}, {"step": "CH* → C* + H*", "rev-vdW-DF2": [-0.16, 0.72, 6.8, 7.9, 8.7], "r²SCAN+rVV10": [-0.24, 0.72, 6.8, 7.9, 8.7], "optB88-vdW": [-0.09, 0.81, 5.8, 7.1, 8.0], "RPBE": [-0.11, 0.77, 6.2, 7.5, 8.3], "bonds_at_the_saddle": "C–H 1.37 Å", "log10_prefactor": 14.2}, {"step": "2 C* → C2*", "times": "3/2", "rev-vdW-DF2": [0.57, 2.02, -8.1, -4.4, -1.8], "r²SCAN+rVV10": [0.72, 2.25, -10.6, -6.4, -3.5], "optB88-vdW": [0.42, 1.91, -7.0, -3.4, -1.0], "RPBE": [0.5, 1.9, -6.9, -3.4, -0.9], "bonds_at_the_saddle": "C–C 1.93 Å", "log10_prefactor": 13.3}, {"step": "C2* + H* → CHC*", "times": "3/2", "rev-vdW-DF2": [-0.39, 0.66, 6.0, 7.2, 8.1], "r²SCAN+rVV10": [-0.32, 0.73, 5.3, 6.6, 7.6], "optB88-vdW": [-0.44, 0.67, 5.9, 7.2, 8.0], "RPBE": [-0.48, 0.65, 6.1, 7.3, 8.2], "bonds_at_the_saddle": "C–H 1.56 Å", "log10_prefactor": 13.1}, {"step": "CHC* + H* → CH2C*", "times": "3/2", "rev-vdW-DF2": [0.51, 0.78, 4.5, 6.0, 7.0], "r²SCAN+rVV10": [0.59, 0.85, 3.8, 5.4, 6.5], "optB88-vdW": [0.46, 0.79, 4.4, 5.9, 7.0], "RPBE": [0.46, 0.77, 4.6, 6.1, 7.1], "bonds_at_the_saddle": "C–H 1.56 Å", "log10_prefactor": 12.8}, {"step": "CH2C* + H* → CH2CH*", "times": "3/2", "rev-vdW-DF2": [0.41, 0.71, 5.5, 6.8, 7.7], "r²SCAN+rVV10": [0.56, 0.75, 5.1, 6.4, 7.4], "optB88-vdW": [0.27, 0.75, 5.1, 6.4, 7.4], "RPBE": [0.1, 0.73, 5.2, 6.5, 7.5], "bonds_at_the_saddle": "C–H 1.49 Å", "log10_prefactor": 13.0}, {"step": "CH2CH* + H* → C2H4*", "times": "3/2", "rev-vdW-DF2": [0.0, 0.44, 8.1, 8.9, 9.5], "r²SCAN+rVV10": [0.04, 0.48, 7.6, 8.6, 9.2], "optB88-vdW": [-0.01, 0.46, 7.9, 8.8, 9.4], "RPBE": [-0.04, 0.44, 8.1, 9.0, 9.6], "bonds_at_the_saddle": "C–H 1.66 Å", "log10_prefactor": 12.8}, {"step": "C2H4* → C2H4(g)", "times": "7/2", "rev-vdW-DF2": [1.63, 1.63, -0.6, 2.3, 4.4], "r²SCAN+rVV10": [1.88, 1.88, -3.2, 0.2, 2.5], "optB88-vdW": [1.56, 1.56, 0.1, 2.9, 4.8], "RPBE": [0.93, 0.93, 6.9, 8.5, 9.6], "log10_prefactor": 16.6}, {"step": "2 H* → H2*, with no saddle by assumption", "times": "1/2", "note": "Many starts of H2* fell apart as they relaxed on the learned potential PET-MAD, so the simulation lets it split and rejoin with no saddle, beside any path that has one. DFT didn't test that.", "reaction_energy_eV": {"rev-vdW-DF2": 0.54, "r²SCAN+rVV10": 0.6, "optB88-vdW": 0.52, "RPBE": 0.48}}, {"step": "H2* → H2(g)", "times": "1/2", "rev-vdW-DF2": [0.59, 0.59, 8.3, 9.3, 10.0], "r²SCAN+rVV10": [0.75, 0.75, 6.5, 7.8, 8.7], "optB88-vdW": [0.52, 0.52, 9.0, 9.8, 10.4], "RPBE": [0.38, 0.38, 10.5, 11.1, 11.5], "log10_prefactor": 14.4}, {"step": "Rh* → Rh(s)", "reaction_energy_eV": {"rev-vdW-DF2": -0.4, "r²SCAN+rVV10": -0.39, "optB88-vdW": -0.38}}]}]}, "competing_reactions": {"fastest_steps_of_each_reactant_and_ligand": {"Rh(C2H4)2(acac)*": [{"step": "Rh(C2H4)2(acac)* → Rh(C2H4)(acac)* + C2H4*", "values": "as above"}, {"step": "Rh(C2H4)2(acac)* → Rh(C2H4)2* + acac*", "rev-vdW-DF2": [-1.41, 0.44, 9.8, 10.7, 11.2], "r²SCAN+rVV10": [-1.46, 0.53, 8.9, 9.9, 10.6], "optB88-vdW": [-1.34, 0.37, 10.5, 11.3, 11.8], "RPBE": [-1.57, 0.17, 12.6, 13.0, 13.1], "bonds_at_the_saddle": "Rh–O 2.71 Å", "log10_prefactor": 14.5}, {"step": "Rh(C2H4)2(acac)* → Rh(CH3C(O)CHC(CH2)O)(C2H4)2* + H*", "rev-vdW-DF2": [-1.35, 9.8, 10.3, 10.6], "r²SCAN+rVV10": [-1.52, 0.31, 10.2, 10.6, 10.8], "optB88-vdW": [-1.19, 0.42, 9.0, 9.6, 10.0], "RPBE": [-0.92, 0.48, 8.4, 9.1, 9.6], "bonds_at_the_saddle": "C–H 1.45 Å", "log10_prefactor": 13.3}, {"step": "Rh(C2H4)2(acac)* → Rh(C2H4)2(acac)(g)", "rev-vdW-DF2": [2.76, 2.76, -10.0, -4.9, -1.3], "r²SCAN+rVV10": [3.37, 3.37, -16.5, -10.2, -5.9], "optB88-vdW": [2.76, 2.76, -10.0, -4.9, -1.3], "RPBE": [0.04, 0.04, 13.0, 13.1, 13.1], "log10_prefactor": 19.4}], "BH3*": [{"step": "BH3* → BH2* + H*", "rev-vdW-DF2": [-0.42, 0.21, 11.9, 12.2, 12.5], "r²SCAN+rVV10": [-0.47, 0.23, 11.7, 12.1, 12.4], "optB88-vdW": [-0.35, 0.18, 12.2, 12.5, 12.7], "RPBE": [0.15, 12.5, 12.8, 13.0], "bonds_at_the_saddle": "B–H 2.03 Å", "log10_prefactor": 14.1}, {"step": "BH3* → BH3(g)", "rev-vdW-DF2": [2.74, 2.74, -12.5, -7.5, -3.9], "r²SCAN+rVV10": [3.06, 3.06, -16.0, -10.3, -6.3], "optB88-vdW": [2.51, 2.51, -10.2, -5.5, -2.2], "RPBE": [2.15, 2.15, -6.3, -2.3, 0.5], "log10_prefactor": 16.6}], "C2H4*": [{"step": "C2H4* → CH2CH* + H*", "rev-vdW-DF2": [0.0, 0.44, 9.3, 9.9, 10.3], "r²SCAN+rVV10": [-0.04, 0.44, 9.2, 9.8, 10.3], "optB88-vdW": [0.01, 0.47, 8.9, 9.6, 10.1], "RPBE": [0.04, 0.48, 8.8, 9.5, 10.0], "bonds_at_the_saddle": "C–H 1.66 Å", "log10_prefactor": 13.7}, {"step": "C2H4* → 2 CH2*", "rev-vdW-DF2": [0.31, 1.12, 1.7, 3.7, 5.1], "r²SCAN+rVV10": [0.3, 1.17, 1.1, 3.2, 4.7], "optB88-vdW": [0.29, 1.12, 1.6, 3.6, 5.1], "RPBE": [0.28, 1.11, 1.8, 3.8, 5.2], "bonds_at_the_saddle": "C–C 1.97 Å", "log10_prefactor": 13.5}, {"step": "C2H4* → C2H4(g)", "values": "as above"}], "acac*": [{"step": "acac* → CH3C(O)CHC(CH2)O* + H*", "values": "as above"}]}, "the_precursor_alone": {"about": "One dose and purge of the precursor on the clean face at 400 °C, in rev-vdW-DF2's simulation.", "gases_given_off_less_taken_up_per_nm2": {"H2(g)": 12, "CO(g)": 4.5, "C2H4(g)": 2.4, "Rh(C2H4)2(acac)(g)": -2.2}, "left_on_each_nm2": {"C*": 3.6, "C2*": 3.6}, "one_of_its_routes": "Rh(C2H4)2(acac)(g) → Rh(s) + 2 C2H4(g) + 2 CO(g) + 7/2 H2(g) + 3 C*", "steps": [{"step": "Rh(C2H4)2(acac)(g) → Rh(C2H4)2(acac)*", "values": "as above"}, {"step": "Rh(C2H4)2(acac)* → Rh(C2H4)(acac)* + C2H4*", "values": "as above"}, {"step": "Rh(C2H4)(acac)* → Rh(C2H4)* + acac*", "values": "as above"}, {"step": "acac* → CH3C(O)CHC(CH2)O* + H*", "values": "as above"}, {"step": "CH3C(O)CHC(CH2)O* → CH2C(O)CHC(CH2)O* + H*", "values": "as above"}, {"step": "CH2C(O)CHC(CH2)O* → CH2C(O)CHC(CH)O* + H*", "values": "as above"}, {"step": "CH2C(O)CHC(CH)O* → CH2C(O)CHC(C)O* + H*", "values": "as above"}, {"step": "CH2C(O)CHC(C)O* → CHC(O)CHC(C)O* + H*", "values": "as above"}, {"step": "CHC(O)CHC(C)O* → CC(O)CHC(C)O* + H*", "values": "as above"}, {"step": "CC(O)CHC(C)O* → CHC(C)O* + CCO*", "values": "as above"}, {"step": "CHC(C)O* → CCO* + CH*", "values": "as above"}, {"step": "Rh(C2H4)* → Rh* + C2H4*", "values": "as above"}, {"step": "C2H4* → C2H4(g)", "times": "2", "values": "as above"}, {"step": "CCO* → CO* + C*", "times": "2", "values": "as above"}, {"step": "CO* → CO(g)", "times": "2", "values": "as above"}, {"step": "CH* → C* + H*", "values": "as above"}, {"step": "2 H* → H2*, with no saddle by assumption", "times": "7/2", "values": "as above"}, {"step": "H2* → H2(g)", "times": "7/2", "values": "as above"}, {"step": "Rh* → Rh(s)", "values": "as above"}]}, "by_thermodynamics": {"about": "Each reactant's most favourable overall reaction by itself or with the film, whatever its rate, among the calculated solids and this network's gases, by rev-vdW-DF2's free energy at 300 °C.", "Rh(C2H4)2(acac)": {"reaction": "Rh(C2H4)2(acac)(g) → Rh(s) + 17/4 C(s) + CO2(g) + 15/4 CH4(g)", "electronic energy, and free energy at 200, 300 and 400 °C with each gas at 1 bar, in eV": {"rev-vdW-DF2": [-3.92, -6.36, -6.82, -7.26], "r²SCAN+rVV10": [-3.89, -6.33, -6.79, -7.23], "optB88-vdW": [-3.87, -6.32, -6.78, -7.22], "RPBE": [-3.81, -6.25, -6.71, -7.15]}, "agreement": "The functionals agree on the sign at 300 °C, where they differ by up to 0.11 eV, or 2% of its mean size."}, "B2H6": {"reaction": "14/3 Rh(s) + B2H6(g) → 2/3 Rh7B3(s) + 3 H2(g)", "electronic energy, and free energy at 200, 300 and 400 °C with each gas at 1 bar, in eV": {"rev-vdW-DF2": [-1.69, -3.19, -3.42, -3.66], "r²SCAN+rVV10": [-1.69, -3.18, -3.42, -3.66], "optB88-vdW": [-1.39, -2.88, -3.12, -3.36], "RPBE": [-1.43, -2.92, -3.15, -3.4]}, "agreement": "The functionals agree on the sign at 300 °C, where they differ by up to 0.30 eV, or 9% of its mean size."}}, "decomposition_in_the_gas": {"method": "Single points in Gaussian bases in our DFT code, on PBE0-D3(BJ) structures, for the single steps that a search with the learned potential OrbMol-v2 found likeliest. Saddles have transition-state theory's rates, and bonds that break without one a ceiling, from rejoining at every collision. The rates are for 10 Pa of the vapour in 100 Pa of N2, and are forward ones alone, so less is lost where the products rejoin. Surfaces, chains and routes of several steps aren't counted, and can be far faster. Against 5 measured rates of silanes' and aluminium alkyls' eliminations at high pressure, the rates were off by a mean factor of 18.1 in ωB97M-V, 19.8 in PBE0-D3(BJ) and 86.0 in r²SCAN-D4. As free-energy barriers, in ωB97M-V, 8 differences between them of over 0.2 eV (0.68 on average) were 29% off, and 100% had the right sign. So ωB97M-V missed our pass mark (tenfold, with differences under 50% off and 85% right in sign). No transition metal's rate was checked, nor the slowing at low pressure. These rates aren't in the simulation.", "Rh(C2H4)2(acac)": {"fastest_at_400_°C": "Rh(C2H4)2(acac) → Rh(C2H4)(acac) + C2H4", "log10 of a ceiling on the calculated channels' forward rate per second at 200, 300 and 400 °C": {"ωB97M-V": [1.4, 4.4, 6.1], "PBE0-D3(BJ)": [0.0, 3.3, 5.5], "r²SCAN-D4": [-1.6, 2.0, 4.5], "ωB97M(2)": [-1.4, 2.2, 4.6], "CCSD(T)": [-1.0, 2.5, 4.9]}}, "B2H6": {"fastest_at_400_°C": "BH3 → BH + H2", "doubts": ["These are the rates of the route through single BH3 alone, and neither the vapour's rate nor a ceiling on it: at 300 °C it's mostly oligomers, which may decompose far faster by themselves.", "The splitting of B2H6 isn't counted as decomposition. In ωB97M-V, under 0.1% of the formula units in 10 Pa are single BH3 at 100 °C, and 12.3% at 400 °C. The total lacks their reactions with each other, and the oligomers' own channels."], "log10 of the calculated channels' forward rate per second at 200, 300 and 400 °C": {"ωB97M-V": [-31.9, -23.5, -17.6], "PBE0-D3(BJ)": [-34.6, -25.7, -19.4], "r²SCAN-D4": [-33.9, -25.1, -19.0], "ωB97M(2)": [-32.9, -24.3, -18.2], "CCSD(T)": [-30.6, -22.4, -16.6]}}}}, "simulated_growth": {"about": "Simulated every 25 °C. Growth is the metal's atoms a nm² in the last cycle, and counts from 0.15. It's unlimited, as in chemical vapour deposition, if it's over 30 or if a dose of the precursor by itself still deposits over a quarter as much after 200 to 1,900 s of it, on the shared steps, which lack any traps or routes that this cycle's add. That deposit may then still be changing, by tenfold or more. What one reactant deposits otherwise is named at about that share, and etching is a net loss of the metal. Such rates assume an endless supply of gas. Self-limited growth needn't be saturated, since the cycle may clear the residues that stop a reactant by itself. A window is where growth is self-limited, the metal's share of the deposit is within 9 at.% of the film's, the precursor doesn't go on depositing with its residues, and no foreign solid is named. One is named only if it's favoured at the end of every dose (in unlimited growth, of the precursor's), among the elements and the incomplete set of compounds, nearly all binary, that were calculated. The face also has to hold over one atom a nm² of each of its foreign elements, even if only in whole ligands, so a solid may be favoured within a window too. Of several, the one that gains most for each of its atoms is named, though another may be more stable. All four functionals put every checked deposition from a halide, a carbonyl or RuO4 too far uphill, by about half of its enthalpy's mean size, so a lack of growth, or etching, may be false even where they agree.", "doubt": "In the model all sites are alike, and each fragment and top has the best place that was found, so on this face every site can act as the step's edge, and the terraces have no paths of their own. The precursor's carbon has no sink in the model's main runs, so any that stays shuts the face, and limits the growth by assumption. A lack of deposition by the precursor alone, or a window's upper end, is therefore no sign that it's stable. In the other limit, if its carbon can also become graphite with no barrier, which may be too easy, the precursor alone first goes on depositing at 150 °C in rev-vdW-DF2. Only bare C atoms and chains become graphite, so any other fragments can jam the face, and delay that by over 100 K. Near or below the simulated amounts of B* and C*, DFT's layers rebuild the face or react, so their saturation is unsure, and a real face may go on reacting.", "rev-vdW-DF2": {"outcomes": {"50 °C": "no growth of Rh, with solid C favoured", "75 to 125 °C": "no growth of Rh, with solid B13C2 favoured", "150 to 650 °C": "no growth of Rh, with solid B favoured"}, "°C": [100, 150, 200, 250, 300, 350, 400], "Rh in a cycle": [0, 0, 0, 0, 0, 0, 0], "Rh from the precursor alone, with no sink for its carbon": [0, 0, 0, 0, 0, 0, 0], "Rh from the precursor alone, if its residues can form solids, and its carbon graphite, with no barrier": [0.02, 0.49, 5.5, 60, 500, 3200, 15000], "C left in broken ligands by its first dose": [13, 12, 10, 10, 10, 11, 11], "at_400_°C_where_the_cycles_give_no_growth": {"left_on_each_nm2": {"B*": 24, "C2*": 3.9, "C*": 3.2}, "most_limiting_step": "The face is still slowly filling with C, of which the doses remove less than they bring."}}, "r²SCAN+rVV10": {"outcomes": {"50 to 150 °C": "no growth of Rh, with solid B13C2 favoured", "175 to 650 °C": "no growth of Rh, with solid B favoured"}, "°C": [100, 150, 200, 250, 300, 350, 400], "Rh in a cycle": [0, 0, 0, 0, 0, 0, 0], "Rh from the precursor alone, with no sink for its carbon": [0, 0, 0, 0, 0, 0, 0], "Rh from the precursor alone, if its residues can form solids, and its carbon graphite, with no barrier": [0.0057, 0.1, 1.7, 19, 160, 1000, 5000], "C left in broken ligands by its first dose": [14, 14, 11, 10, 11, 11, 11], "at_400_°C_where_the_cycles_give_no_growth": {"left_on_each_nm2": {"B*": 24, "C*": 4.7, "C2*": 3.3}, "most_limiting_step": "The face is still slowly filling with C, of which the doses remove less than they bring."}}, "optB88-vdW": {"outcomes": {"50 °C": "no growth of Rh, with solid C favoured", "75 to 150 °C": "no growth of Rh, with solid B13C2 favoured", "175 to 650 °C": "no growth of Rh, with solid B favoured"}, "°C": [100, 150, 200, 250, 300, 350, 400], "Rh in a cycle": [0, 0, 0, 0, 0, 0, 0], "Rh from the precursor alone, with no sink for its carbon": [0, 0, 0, 0, 0, 0, 0], "Rh from the precursor alone, if its residues can form solids, and its carbon graphite, with no barrier": [0.019, 1.2, 11, 140, 1200, 7000, 31000], "C left in broken ligands by its first dose": [13, 13, 11, 11, 11, 11, 11], "at_400_°C_where_the_cycles_give_no_growth": {"left_on_each_nm2": {"B*": 24, "C2*": 4.1, "C*": 3.3}, "most_limiting_step": "The face is still slowly filling with C, of which the doses remove less than they bring."}}, "RPBE": {"outcomes": {"50 to 75 °C": "no growth of Rh, with solid B6O favoured", "100 to 650 °C": "no growth of Rh, with solid B favoured"}, "°C": [100, 150, 200, 250, 300, 350, 400], "Rh in a cycle": [0.0068, 0.0099, 0.013, 0.0063, 0, 0, 0], "Rh from the precursor alone, with no sink for its carbon": [0.0068, 0.0099, 0.013, 0.018, 0, 0, 0], "Rh from the precursor alone, if its residues can form solids, and its carbon graphite, with no barrier": [0.0068, 0.0099, 0.013, 0.018, 0.021, 0.025, 0.028], "still_changing_in_the_last_cycle": "250 to 400 °C", "C left in broken ligands by its first dose": [0.27, 0.32, 0.37, 0.35, 0.36, 0.35], "at_400_°C_where_the_cycles_give_no_growth": {"left_on_each_nm2": {"B*": 24, "C*": 3.4, "C2*": 1.9, "Rh*": 0.079}, "most_limiting_step": "The face is still slowly filling with C, of which the doses remove less than they bring."}}, "rev-vdW-DF2, if every adsorbate crowds every other": {"50 to 150 °C": "no growth of Rh, with solid C favoured", "175 to 475 °C": "no growth of Rh, with solid RhB favoured", "500 to 650 °C": "no growth of Rh, with solid B favoured"}}, "one_simulated_cycle": {"about": "Cycle 100 of rev-vdW-DF2's simulation at 400 °C, on each nm². Only the largest amounts are given.", "doses": [{"dose": "Rh(C2H4)2(acac)", "gases_given_off_less_taken_up": {}, "left_after_its_purge": {"B*": 24, "C2*": 3.9, "C*": 3.2}}, {"dose": "B2H6", "gases_given_off_less_taken_up": {}, "left_after_its_purge": {"B*": 24, "C2*": 3.9, "C*": 3.2}}]}, "simulated_window_up_to_400_°C": {"rev-vdW-DF2": "none", "r²SCAN+rVV10": "none", "optB88-vdW": "none", "RPBE": "none", "agreement": "No functional has one.", "rev-vdW-DF2, if every adsorbate crowds every other": "none"}}